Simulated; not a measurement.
{"formula": "AlAs", "space_group": "F-43m", "property": "the optical frequencies, with the atoms that move in each", "method": {"name": "lattice dynamics at Γ, starting from the crystal as relaxed in r²SCAN", "program": "our DFT code", "run_in": "r²SCAN", "as_run": ["Our DFT code calculated the vibrations at Γ by perturbation theory in r²SCAN, for the relaxed crystal."], "in_general": "The harmonic frequencies at the zone centre of the primitive cell are calculated in the ground state's own method and magnetic order, for a metal or an insulator. They leave out the longitudinal shift, anharmonicity and the rest of the zone, so they can't show that a crystal is stable. Against 15 or more crystals' measurements, r²SCAN's and HSE06's highest frequency was typically 2 or 3% off, more if soft. Our DFT code gives the force constants, or VASP the forces on displaced atoms, from which our own scripts take them. The scripts impose the crystal's symmetry and the acoustic sum rule, and find the modes."}, "notes": ["Our DFT code calculated the vibrations at Γ by perturbation theory in r²SCAN, for the relaxed crystal."], "structure": {"cell": {"a": 5.678}, "sites": [["Al", "4a", 0, 0, 0], ["As", "4c", 0.25, 0.25, 0.25]], "relaxed_in": "r²SCAN", "starting_structure": "a measured one from the Crystallography Open Database"}, "values": {"lowest_optical_vibration_at_Γ_in_cm⁻¹": 358, "highest_vibration_at_Γ_without_the_longitudinal_shift_in_cm⁻¹": 358}, "notes_on_the_results": {"notes": ["Optical vibrations at Γ in cm⁻¹: 358 (×3). Its kinetic energy is 74% Al and 26% As. In a polar crystal these are the transverse frequencies.", "Each element's frequency in cm⁻¹, if one of its atoms moved in every primitive cell, all in step, with the other atoms held, as a root mean square over sites and directions: Al 307 and As 184. The root mean square of all the frequencies at Γ, with the three acoustic ones as zero, is 253 cm⁻¹."]}, "run_times": {"this_calculation": ["Our DFT code, r²SCAN DFPT Γ-point phonons with their ground state (2 atoms, 7×7×7 k-mesh): 8 s on 4 vCPUs (Intel Xeon)."]}}